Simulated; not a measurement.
{"title": "the first reaction of Br₂ near the Si–Si chain bond of (*Si)(*SiH)₂SiBr, on Si(110), with one H on each top Si atom", "sort": "an etchant's first reaction at a bond", "process": "chemical etching, by neutral molecules or atoms in a vacuum, with no ions, light or solvent", "equation": "the surface + Br₂(g) → Br (held as an anion, with a Bader charge of -0.6, near the surface but with no covalent bond to it) + Br (on a further Si51 and its neighbour Si58), with the surface's Si51–Si58 parted", "notation": "A star marks an atom that is bound to the rest of the solid, a dot a dangling bond, and (g) one molecule or atom in the gas.", "surface": "Si(110), with one H on each top Si atom. On the reacting Si atom, Br took the place of H.", "molecules": ["Br₂, bromine"], "method": {"slab": "The slab was cut from the bulk crystal, with 5 atomic layers and an H-capped back. The lowest layer and its H are held. For this record DFT relaxed all but the 24 held atoms of the slab's 84 (Si₆₀H₂₃Br), in a periodic cell of 11.53 by 10.87 Å at 90° (1.25 nm²) that is 27.5 Å high. The cell's sides and the held atoms' places were set beforehand, with our DFT code, another plane-wave PAW code.", "dft": "Plane-wave PAW DFT in VASP 6.6.1, with a cutoff of 500 eV, a 2×2 mesh of k-points shifted from Γ by 0.5 and 0.5 of a step, Gaussian smearing of 0.01 eV and a dipole correction. Each gas is one molecule in a box, at the same cutoff. The PAW datasets are VASP's Br_GW, H_GW and Si, whose projectors are applied in real space on slabs. Structures were converged on r²SCAN+rVV10's own forces, to 0.03 eV/Å unless a doubt says otherwise, by our optimiser, in which a learned potential only chooses the next point. Each energy is then a single point from a fresh start, with its total moment held at a whole number. Where a closed shell on a slab had orbitals that polarise easily, or a narrow gap, a start with opposed moments was tried too, and a triplet if that won, if the gap was narrow or, in r²SCAN+rVV10, if one atom had filled and empty levels close together. A molecule with a small gap was tried at other total moments. Other methods began from r²SCAN+rVV10's moments, and on a slab kept an open shell's total. The lowest state is given, and that search can miss a lower one. The values in HSE06-D3(BJ), rev-vdW-DF2 and RPBE are such single points on r²SCAN+rVV10's structures, and not those methods' own minima or saddles. RPBE has no dispersion term, so can put a state that dispersion binds, as it does a large adsorbed molecule, far too high. Short launches in RPBE start each run, seed its spins, and print the charges of r²SCAN+rVV10's orbitals, which they then hold still. Their energies and forces, of which VASP can warn, aren't used. HSE06's exact exchange is on VASP's coarser grid (PRECFOCK = Fast), which by an estimate puts about 1% of such cases off by 0.02 to 0.05 eV, or over 10% of a small value.", "search": "Paths were searched with the potential PET-MAD (PET-MAD-S 1.6, learned from r²SCAN without spin), with D3(BJ) added. From 5 choices of reacting atoms it relaxed 107 poses with the bonds half made, tried to climb from 19 of them to saddles, and drove the bonds from 10 other starts, and found 16 paths, repeats included. The choices were of these sorts: end on; side on. 7 of the lowest paths were then tried in DFT. The record gives one that runs downhill from the gas if there is one, and otherwise the lowest, preferring those without side reactions. Each saddle has a negative curvature in DFT, and was followed down on both sides. A lower path, or another reaction altogether, may exist. Any barrier between the gas and the path's start wasn't searched for in DFT. Beside those counts, a second search from 36 new starts, with another learned potential, offered DFT two further paths. The path that is given came from it. Paths that begin after some other reaction were refused.", "clusters": "A value “on a cluster” is the slab's in HSE06-D3(BJ), plus the named method's less HSE06-D3(BJ)'s on H14Br2Si6, which is cut from each structure around the reacting atoms, with H on its 11 cut bonds. A gas is its own cluster. Those runs are PySCF's, all-electron and scalar-relativistic (X2C), with density fitting and no counterpoise correction. The functionals are in x2c-TZVPPall with added diffuse functions, and the VV10 and rVV10 terms are evaluated on densities that were converged without them. CCSD(T) is on restricted Hartree–Fock orbitals in x2c-TZVPPall, with a frozen core, and without the empty natural orbitals that MP2 and HSE06 hardly fill. MP2 adds those orbitals and the step to x2c-QZVPPall with diffuse functions, without extrapolating. Whatever the cluster leaves out, such as most of a molecule's binding by dispersion, stays the hybrid's. As a test of the cut, the change from r²SCAN+rVV10 to HSE06-D3(BJ) in the barrier differs by 0.05 eV between cluster and slab, or 7% of that value. In six steps of deposition, ωB97M-V's values on a cluster lay a mean 0.07 eV (6%) from its values on the whole slab in our DFT code, mostly binding more, and 0.19 eV (25%) for one adsorption.", "zero_point_terms": "They are harmonic, from the vibrations of 8 atoms at and around the reacting bonds, with all the others held. DFT's are from central differences of 0.03 Å, which soften the turning of an X–H, so that a free H₂'s or HF's reads up to about 200i cm⁻¹. "}, "known_errors": ["Where 17 saddles from the same search were set against experiments, mostly for small molecules on silicon and metals, r²SCAN+rVV10's energy from the gas was off by 0.38 eV on average (70% of their mean size), and too low in 16. Against seven measured activation energies of eliminations from silanes, halodisilanes and germanes in the gas, r²SCAN+rVV10 with zero-point terms was off by 0.18 eV on average (8%), and missed our mark on the changes between like reactions (0.28 eV off, or about 100% of their mean size). On those molecules ωB97M-V (7%) and CCSD(T) (5%) met our marks. The highest step of one atom's removal didn't predict the measured activation energies of eight whole etches of Si and SiO₂, and missed our mark. Three of those, all by halogens or their atoms, had a stage for which no path to a stable product was found, and the other five were off by 0.8 eV on average (about 80%). These checks, and any counts of repeated searches, are from calculations in our DFT code, another code. The quickest 26 of 28 steps that were searched afresh in both codes had the same sort of outcome, though in one a search found only a part of the path. Their r²SCAN+rVV10 barriers and other energies differed by a mean 0.018 eV (under 2%), and by at most 0.05 eV but for two reaction energies (0.13 and 0.28 eV), whose searches probably found different products. The other 2 weren't compared.", "In a random 44 steps with a whole barrier, a harder search from another seed moved that by a mean 0.04 eV (3%), and lowered no highest saddle by over 0.05 eV, but in two it found only a barrier 0.3 or 0.5 eV (5 or 48%) higher. Of eight with a partial or stray path, it lowered one by 1.05 eV (75% of those barriers' mean). Of 11 with no barrier, it gave a saddle in one. ", "Energies are electronic ones, extrapolated to no smearing, with no zero-point, thermal or entropy terms and no spin–orbit coupling. They hold for this slab and coverage, and the slab's size wasn't varied for this case.", "Only this bond was searched, so the etchant may react more easily at another. "], "doubts": ["Some of these results are doubtful; see the notes after them."], "reacting_bonds": {"mechanism_searched": "A search for the cleavage of just this bond found no path from the whole etchant and surface. So this one asked only for one Br–Br bond's parting beside it, and the equation tells what followed.", "how_the_search_began": "end on", "bonds_to_break": ["Br85–Br86"], "pairs_that_the_search_drew_together": ["Si58–Br85"]}, "outcome": "One saddle was found on the path.", "values": [{"quantity": "barrier"}, {"quantity": "saddle's energy from the gas"}, {"quantity": "reverse barrier"}, {"quantity": "largest rise"}, {"quantity": "adsorption energy", "definition": "The energy of the adsorbed complex less that of the reactants apart. It's negative where the gas binds, before it reacts. Only places near the reacting sites were searched.", "eV": {"r²SCAN+rVV10": -0.33, "CCSD(T) on a cluster": -0.34, "HSE06-D3(BJ)": -0.36, "rev-vdW-DF2": -0.38, "RPBE": -0.01, "ωB97M-V on a cluster": -0.33}, "agreement": "The slab's 3 methods with dispersion agree on the sign, and span 0.05 eV, or 15% of r²SCAN+rVV10's value.", "zero_point_term_to_add_eV": {"r²SCAN+rVV10": 0.01}}, {"quantity": "reaction energy", "definition": "The energy of the path's end less that of the reactants apart. It's negative where the step releases energy. The product is the minimum in which this path ends, and may not be the lowest.", "eV": {"r²SCAN+rVV10": 0.18, "CCSD(T) on a cluster": 0.42, "HSE06-D3(BJ)": 0.17, "rev-vdW-DF2": 0.15, "RPBE": 1.01, "ωB97M-V on a cluster": 0.37}, "agreement": "The slab's 3 methods with dispersion agree on the sign, and span 0.03 eV, or 17% of r²SCAN+rVV10's value. RPBE, without dispersion, has the same sign as r²SCAN+rVV10.", "zero_point_term_to_add_eV": {"r²SCAN+rVV10": 0.02}}], "states": {"about": "All of these are r²SCAN+rVV10's, unless a key names another method. An atom's number is its place in the cell, and a bonded neighbour is any atom within about 1.3 times the sum of the covalent radii, which at a saddle can be a mere contact. Energies count from the surface before the step, with any arriving gas far away. An imaginary wavenumber is from DFT's curvature along a direction that the optimiser's model gave, so its size is roughly a lower limit. Stiff vibrations are the harmonic ones above 1300 cm⁻¹, of the atoms around the reacting bonds alone. A slab's gap and edges are those of the whole thin slab at its k-points, surface states and underside included, so they aren't the material's own. Those points omit Γ, so they can overstate even the slab's gap, and serve only to compare states. Where a molecule has no bound empty level, its LUMO is a state of its box. The dipole is the whole cell's, and is positive where its positive end is on top. Bader's charges are left out where their basins were doubtful, and on a slab with covalent bonds between like atoms, where their signs can mislead. Hirshfeld's are on another scale, and are usually several times smaller. ", "in_order": [{"state": "the surface before the step", "is": "a minimum", "stiff_vibrations_per_cm": [2152, 2156], "bonded_neighbours_Å": {"Si58": "H81 1.49, Si49 2.34, Si40 2.34, Si51 2.34"}, "hirshfeld_charges_e": {"Si58": 0.06}, "gap_eV": {"r²SCAN+rVV10": 2.08, "HSE06-D3(BJ)": 2.51}, "band_edges_from_the_vacuum_eV": {"r²SCAN+rVV10": {"highest_filled": -5.47, "lowest_empty": -3.39}, "HSE06-D3(BJ)": {"highest_filled": -5.71, "lowest_empty": -3.2}}, "dipole_e_Å": -0.12}, {"state": "the arriving gas", "is": "a molecule of Br₂", "lengths_Å": {"Br85–Br86": 2.29}, "bonded_neighbours_Å": {"Br85": "Br86 2.29", "Br86": "Br85 2.29"}, "hirshfeld_charges_e": {"Br85": 0.0, "Br86": 0.0}, "homo_lumo_gap_eV": {"r²SCAN+rVV10": 2.64, "HSE06-D3(BJ)": 3.7}}, {"state": "the adsorbed complex", "is": "a minimum off the path, the lowest that was found with the gas whole, which may lie at another site", "energy_eV": -0.33, "lengths_Å": {"Br85–Br86": 2.33, "Br85–Br84": 3.04, "Br85–Si49": 3.87}, "stiff_vibrations_per_cm": [2154, 2172], "bonded_neighbours_Å": {"Si49": "Br84 2.29, Si58 2.34, Si56 2.34, Si46 2.36", "Br84": "Si49 2.29", "Br85": "Br86 2.33", "Br86": "Br85 2.33"}, "hirshfeld_charges_e": {"Si49": 0.08, "Br84": -0.01, "Br85": 0.0, "Br86": -0.05}, "gap_eV": {"r²SCAN+rVV10": 1.6, "HSE06-D3(BJ)": 2.21}, "dipole_e_Å": -0.35}, {"state": "the path's start", "is": "a minimum", "energy_eV": -0.29, "lengths_Å": {"Br85–Br86": 2.33, "Si58–Br85": 3.38}}, {"state": "the saddle", "is": "a saddle", "lengths_Å": {"Br85–Br86": 2.59, "Si58–Br85": 2.46}, "stiff_vibrations_per_cm": [2141, 2152], "bonded_neighbours_Å": {"Si58": "H81 1.49, Si49 2.33, Si40 2.36, Si51 2.86, Br85 2.46", "Br85": "Si58 2.46, Si51 2.57, Br86 2.59", "Br86": "Br85 2.59"}, "hirshfeld_charges_e": {"Si58": 0.08, "Br85": 0.12, "Br86": -0.27}, "gap_eV": {"r²SCAN+rVV10": 1.62, "HSE06-D3(BJ)": 2.03}, "dipole_e_Å": -0.88, "other_bonds_since_the_reactants": "Si51–Br85 formed"}, {"state": "the path's end", "is": "a minimum", "energy_eV": 0.18, "lengths_Å": {"Br85–Br86": 2.96, "Si58–Br85": 2.3}, "stiff_vibrations_per_cm": [2189, 2215], "bonded_neighbours_Å": {"Si58": "H81 1.48, Br85 2.30, Si49 2.31, Si40 2.33", "Br85": "Si58 2.30, Si51 2.44", "Br86": "none"}, "hirshfeld_charges_e": {"Si58": 0.12, "Br85": 0.16, "Br86": -0.4}, "gap_eV": {"r²SCAN+rVV10": 1.43, "HSE06-D3(BJ)": 1.94}, "dipole_e_Å": -0.96, "other_bonds_since_the_reactants": "Si51–Br85 formed, and Si51–Si58 parted"}]}, "structures": {"about": "Positions in Å of the reacting groups and the atoms that hold them, with the vacuum along +z. The minima and saddles are r²SCAN+rVV10's. The slab is periodic in its plane, so two bonded atoms may be printed a cell apart.", "the path's start": "Si40 7.69 6.82 12.93; Si49 5.75 4.14 14.84; Si51 9.61 4.09 14.89; Si58 7.69 5.43 14.81; H81 7.61 6.34 16.03; Br85 8.73 6.20 17.94; Br86 9.92 6.27 19.94", "the saddle": "Si40 7.73 6.79 12.93; Si49 5.73 4.08 14.83; Si51 9.79 4.00 14.99; Si58 7.45 5.64 14.98; H81 6.80 6.75 15.73; Br85 8.76 5.20 17.01; Br86 8.85 5.92 19.50", "the path's end": "Si40 7.70 6.86 12.92; Si49 5.70 4.06 14.80; Si51 9.97 3.87 15.02; Si58 7.14 5.86 14.94; H81 6.46 6.88 15.78; Br85 8.71 5.32 16.53; Br86 7.59 7.59 18.08"}, "notes_on_the_results": {"doubts": ["By the path's end, Si51–Si58 parted too. The search didn't ask for that, and the energies include it.", "Another proposed path, which might be lower, came to nothing in DFT. It reacted in another way first."]}, "run_times": ["search for the step's paths with the learned potential PET-MAD and D3(BJ), 2 runs (86 atoms): 1,793 to 2,378 s each on 16 vCPUs (AMD EPYC).", "starts for a second search with the learned potential PET-MAD and D3(BJ), 2 runs (86 atoms): 216 to 263 s each on 8 vCPUs (AMD EPYC).", "searches for saddles and their ends with a learned potential, and not DFT, 2 runs (86 atoms): 148 to 302 s each on one shared H100.", "single points on a second search's paths with the learned potential PET-MAD and D3(BJ), 2 runs (86 atoms): 34 to 42 s each on 4 vCPUs (AMD EPYC).", "search for the lowest product with the learned potential PET-MAD and D3(BJ) (86 atoms): 270 s on 16 vCPUs (AMD EPYC).", "single points of a molecule or a capped cluster in HSE06-D3(BJ), ωB97M-V, r²SCAN+rVV10, in a triple-zeta basis, in PySCF, 5 runs (2 to 22 atoms): 13 to 321 s each on 8 vCPUs (AMD EPYC, Intel Xeon).", "CCSD(T) of a molecule or a capped cluster in a triple-zeta basis, with MP2 in a quadruple-zeta one, in PySCF, 2 runs (2 to 20 atoms): 15 to 354 s each on 8 vCPUs (AMD EPYC).", "CCSD(T) of a molecule or a capped cluster in a triple-zeta basis, with MP2 in a quadruple-zeta one, in PySCF, 3 runs (22 atoms): 1,709 to 2,024 s each on 16 vCPUs (Intel Xeon).", "search for open lines to the bond with the learned potential PET-MAD and D3(BJ) (86 atoms): 321 s on 16 vCPUs (AMD EPYC).", "search for an intact product with the learned potential PET-MAD and D3(BJ) (86 atoms): 325 s on 16 vCPUs (AMD EPYC)."]}